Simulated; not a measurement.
{"formula": "Ca2AgScTe4", "space_group": "P2/m", "property": "spin–orbit splittings at the band edges", "method": {"name": "r²SCAN with spin–orbit coupling", "program": "dft", "known_error": "In our tests on 11 semiconductors with no atom heavier than tellurium, r²SCAN's split-off energies were typically 5% under the measured ones (in Carrier and Wei, arXiv:cond-mat/0403409), while its gaps are usually too narrow, and its spin splittings have had only one test against measurement (Sakano et al., arXiv:1205.3005)."}, "notes": ["The bands, and so the gap, were made self-consistent with spin–orbit coupling, with no atom moved.", "The crystal has an inversion, which with time reversal keeps every level twofold, so no band's spins are split.", "Coordinates of k are in the reciprocal axes of the conventional cell.", "The remaining notes are on the crystal's structure and ground state.", "r²SCAN+rVV10 puts Cu's and Ag's filled d levels too high, so such a compound's gap is typically 0.6 to 1.1 eV too narrow, and can close."], "structure": {"cell": {"a": 7.472, "b": 4.34, "c": 7.593, "beta": 109.66}, "sites": [["Ag", "1a", 0, 0, 0], ["Ca", "1e", 0.5, 0.5, 0], ["Ca", "1g", 0.5, 0, 0.5], ["Sc", "1f", 0, 0.5, 0.5], ["Te", "2m", 0.2332, 0, 0.7359], ["Te", "2n", 0.2293, 0.5, 0.2503]], "relaxed_in": "r²SCAN+rVV10", "starting_structure": "a calculated one from the Alexandria database"}, "values": {"r²SCAN_gap_without_the_coupling_eV": 0.39, "r²SCAN_gap_with_the_coupling_eV": 0.32, "valence_top_at": "zone-boundary point k = (0, 0, 0.5)", "conduction_bottom_at": "Γ", "valence_spin_splitting_meV": 0, "valence_spin_splitting_coefficient_α_eV_Å": 0, "conduction_spin_splitting_meV": 0, "conduction_spin_splitting_coefficient_α_eV_Å": 0}, "ground_state": {"method": "r²SCAN+rVV10", "program": "dft", "energy_above_hull_meV_per_atom": 85, "magnetic_order": "none"}, "notes_on_the_results": {"notes": ["Without the coupling, neither edge is a threefold level that lies clear of the other bands, so no split-off energy is given."]}, "run_times": {"this_property": ["r²SCAN single point, 2 runs (8 atoms): 13 s (48 k-points) and 27 s (168 k-points) on 4 vCPUs (Intel Xeon).", "r²SCAN single point with band energies (8 atoms, 96 k-points, bands at 145 k-points): 16 s on 16 vCPUs (Intel Xeon).", "r²SCAN single point with band energies, 2 runs (8 atoms, 96 k-points): 22 s (bands at 20 k-points) and 24 s (bands at 30 k-points) on 4 vCPUs (Intel Xeon).", "r²SCAN+SOC single point with band energies (8 atoms, 60 k-points, with a search for the band edges over many further k-points): 17 s on 16 vCPUs (Intel Xeon).", "Together these used 15 vCPU-minutes."]}}